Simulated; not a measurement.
{"formula": "Al2VO4(OH)3", "space_group": "C2/m", "property": "refractive index and optical absorption", "method": {"name": "r²SCAN by independent particles, moved to HSE06's gap, without excitons, local fields, phonons or spin–orbit coupling", "program": "dft", "known_error": "In our tests on 54 crystals with direct gaps over 1.2 eV, it missed the refractive index measured below the gap by 3% on average, while Abbe numbers were about a quarter too high, and absorption near the edge was often only half the measured."}, "notes": ["The onsets share the error of HSE06's gap. In our tests on 35 oxides of early transition metals to which it gave over 4 eV, HSE06's gap was always wider than the measured one, mostly an edge of absorption, by 1.0 eV on average.", "Coordinates of k are in the reciprocal axes of the conventional cell.", "The remaining notes are on the crystal's structure and ground state.", "In our tests on thirteen oxides of pentavalent V, the gap in r²SCAN was from 13% narrower than the measured one to 30% wider, and more often wider."], "values": {"refractive_index_at_long_wavelengths": 1.74, "electronic_permittivity": 3.02, "refractive_index_at_589_nm": 1.77, "refractive_index_at_589_nm_by_polarisation": {"at 26° from c": 1.75, "along b": 1.77, "at 49° from a": 1.79}, "birefringence_at_long_wavelengths": 0.035, "birefringence_at_589_nm": 0.039, "abbe_number": 32, "onset_of_direct_absorption_at_1_per_μm_eV": 5.26, "onset_above_band_gap_eV": 0.07, "onset_of_direct_absorption_at_10_per_μm_eV": 5.41, "direct_absorption_at_589_nm_per_μm": 0, "efficiency_of_an_ideal_solar_cell_0.5_μm_thick_by_direct_absorption_percent": 0.0}, "structure": {"cell": {"a": 13.687, "b": 8.287, "c": 5.25, "beta": 112.7}, "sites": [["Al", "4g", 0, 0.1912, 0], ["Al", "4i", 0.178, 0, 0.9582], ["V", "4i", 0.3464, 0, 0.6144], ["O", "4i", 0.0853, 0, 0.1841], ["O", "4i", 0.2404, 0, 0.7108], ["O", "4i", 0.2951, 0, 0.2608], ["O", "8j", 0.0796, 0.3312, 0.2744], ["O", "8j", 0.0988, 0.1765, 0.8337], ["H", "4i", 0.1292, 0, 0.3813], ["H", "8j", 0.0988, 0.2444, 0.6844]], "relaxed_in": "r²SCAN", "starting_structure": "a guess, made by putting other elements into another crystal's structure, and relaxing or resizing it with learned potentials"}, "ground_state": {"method": "r²SCAN", "program": "dft", "energy_above_hull_meV_per_atom": 0, "magnetic_order": "none"}, "notes_on_the_results": {"notes": ["Every transition is moved up by 1.25 eV, which makes the least direct gap 5.26 eV, as in HSE06. The band gap in HSE06 is 5.19 eV, and without phonons nothing is absorbed between the two.", "The transition across r²SCAN's least direct gap, at a point near k = (0.17, 0, 0.17), is weak: its Kane energy 2|p|²/m is 0.13 eV, as a mean over polarisations. The first transition at that point whose mean Kane energy is 1 eV or more lies 1.96 eV higher.", "Some polarisation reaches 1 per μm at 5.26 eV, and at 5.35 eV all of them do, a spread of 0.09 eV. The first polarisation lies along b and the last nearly perpendicular to the ab plane, 90° apart.", "Up to 12 eV, the mean ε₂, smoothed by 0.1 eV, has 5 peaks, of which the lowest in energy and the most prominent are 4.1 at 5.7 eV, 3.4 at 7.2 eV, 2.7 at 8.1 eV and 2.5 at 10.5 eV."]}, "run_times": {"this_property": ["HSE06 single point with band energies (26 atoms, 30 k-points, bands at 5 k-points): 17 s on 16 vCPUs (AMD EPYC).", "r²SCAN single point with independent-particle optics (26 atoms, 60 k-points, 140 bands, k·p interpolation between the k-points): 66 s on 4 vCPUs (AMD EPYC).", "r²SCAN single point with independent-particle optics (26 atoms, 60 k-points, 1 k-point for the optics, 51 empty bands): 28 s on 4 vCPUs (AMD EPYC).", "Together these used 11 vCPU-minutes."]}}